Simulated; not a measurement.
{"formula": "ZnPo", "space_group": "F-43m", "property": "electronic permittivity and Born charges", "method": {"name": "HSE06 perturbation theory, with the ions held, on the structure from r²SCAN+rVV10", "program": "dft", "known_error": "In our tests of HSE06 on 19 crystals without moments, the electronic permittivity was typically 2% from the measured one, and at worst 35% too low, but no tested crystal had Po."}, "notes": ["The indices and the reflectance, at normal incidence, hold well below the gap and above the vibrations, and the polarisability is by Clausius and Mossotti's relation.", "The structure's stability wasn't tested in HSE06.", "The remaining notes are on the crystal's structure and ground state.", "Nearly all the compounds of Po from which the hull is built are copies of like elements' compounds, so a missing competing phase is likelier than usual.", "Without spin–orbit coupling, the gap in r²SCAN+rVV10 of a compound of Pb, Bi or Po can be far wider than the real one, as it is in PbTe and Bi₂Te₃.", "With spin–orbit coupling a gap in r²SCAN+rVV10 is usually too narrow, so it needn't be nearer the real one than the gap without."], "caution": "Some of these results are doubtful; see the notes after them.", "values": {"electronic_permittivity": 10.5, "refractive_index": 3.24, "principal_refractive_indices": [3.243, 3.243, 3.243], "birefringence": 0.0, "reflectance_below_the_gap": 0.279, "electronic_polarisability_Å3_per_formula_unit": 11.3, "electronic_permittivity_tensor": [[10.5, 0, 0], [0, 10.5, 0], [0, 0, 10.5]], "born_charges_e": [{"site": "Zn", "mean": 2.21}, {"site": "Po", "mean": -2.21}]}, "structure": {"cell": {"a": 6.288}, "sites": [["Zn", "4a", 0, 0, 0], ["Po", "4c", 0.25, 0.25, 0.25]], "relaxed_in": "r²SCAN+rVV10", "starting_structure": "a measured one from the Crystallography Open Database"}, "ground_state": {"method": "r²SCAN+rVV10", "program": "dft", "energy_above_hull_meV_per_atom": 0, "magnetic_order": "none"}, "notes_on_the_results": {"notes": ["Where the gap without exact exchange is narrow or closed, as it is here, HSE06's electronic permittivity can be far off.", "Spin–orbit coupling closes the gap in r²SCAN+rVV10, so these values, which leave it out, may be far off."]}, "run_times": {"this_property": ["HSE06 single point (2 atoms, 5×5×5 k-mesh): 6 s on 16 vCPUs (AMD EPYC).", "HSE06 DFPT permittivity and Born charges with their ground state (2 atoms, 5×5×5 k-mesh, 8×8×8 non-uniform k-mesh for the field's response in a reduced basis, 3×3×3 k-mesh for the exact exchange in that response): 64 s on 16 vCPUs (AMD EPYC).", "Together these used 19 vCPU-minutes."]}}